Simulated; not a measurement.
{"formula": "Y5Ir3", "space_group": "P6_3/mcm", "property": "pair of antisites", "of": {"defect": "Ir and Y on each other's sites", "charge": 0}, "method": {"name": "r²SCAN supercell, relaxed in a fixed cell", "program": "dft", "known_error": "It wasn't checked against measurement; in our tests larger cells changed it by up to 0.52 eV, and may change it by more where the two atoms aren't neighbours or leave their sites."}, "notes": ["An element's sites are numbered in the order in which the structure lists them.", "The values leave out spin–orbit coupling.", "The remaining notes are on the crystal's structure and ground state.", "A real form can lie above another if it is made at high pressure or temperature. DFT can also misrank two forms, as r²SCAN puts rutile above anatase, and hcp Co above bcc."], "values": {"energy_to_exchange_two_nearby_atoms_eV": null}, "structure": {"cell": {"a": 8.307, "c": 6.257}, "sites": [["Y", "4d", "1/3", "2/3", 0], ["Y", "6g", 0.2625, 0, 0.25], ["Ir", "6g", 0.6117, 0, 0.25]], "relaxed_in": "r²SCAN", "starting_structure": "a calculated one from the Materials Project"}, "ground_state": {"method": "r²SCAN", "program": "dft", "energy_above_hull_meV_per_atom": 49, "magnetic_order": "none"}, "notes_on_the_results": {"notes": ["Its energy isn't settled. Of the 22 atoms over 5.4 Å away, it moves 1 by more than the 0.5 Å that is allowed. The largest such move is Y's 0.54 Å, so the supercell may be too small for it, or the crystal unstable. In a supercell of 48 atoms that repeats every 10.4 Å, the calculation gave 2.30 eV for the exchange of Ir–Y1 (3.01 Å). The swap is set against the supercell relaxed without it, which lies 0.11 eV under the undistorted crystal. The cell's net moment changed by 1.28 μB. A lone swap's energy in this crystal may be very different, so nothing here counts as a value. Ir–Y2 (2.90 Å) doesn't count, since on relaxing one of the two atoms goes back to its own site. But the exchange of Ir–Y2 (2.90 Å) then leaves another defect, with an atom of Ir 2.3 Å from the nearest Ir site. That takes only about 1.8 eV, on the relaxation's k-points and with no further check, so the crystal may disorder more easily than its swap suggests.", "The remaining notes are on the crystal's structure and ground state.", "The crystal lies 49 meV per atom above another structure of this formula, one from the Materials Project in space group P4/ncc."]}, "run_times": {"this_property": ["The learned potential PET-OMat, relaxations of a supercell with an antisite pair, 2 runs (48 atoms, 3 defect positions): 50 to 71 s each on 16 vCPUs (AMD EPYC).", "r²SCAN relaxation in a fixed cell, 13 runs (48 atoms, 3×3×3 k-mesh): from 2.3 min (6 steps) to 16 min (spin-polarised, 6 steps) on 16 vCPUs (AMD EPYC), summing to 71 min.", "r²SCAN single point, 18 runs: from 16 s (16 atoms, 384 k-points) to 24 min (48 atoms, 128 k-points, spin-polarised) on 16 vCPUs (AMD EPYC), summing to 2.0 h.", "r²SCAN single point (16 atoms, 81 k-points): 18 s on 4 vCPUs (AMD EPYC).", "Together these used 52 vCPU-hours.", "Its runs, timed or not, include those on the perfect crystal."]}}